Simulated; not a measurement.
{"material": "Fm-3m ScS(100) on Fm-3m PtSn₂(110)", "family": "joints between two conductors", "design": {"substrate": "PtSn2", "film": "ScS", "fit": 1}, "method": "One abrupt interface between two stoichiometric slabs in vacuum, at 0 K, with the film strained to the substrate. Each crystal was relaxed beforehand in r²SCAN+rVV10 in VASP. The learned potential PET-MAD ranked its faces and endings, and with D3 chose the arrangement, and but for a ferromagnet set the film's thinning and inner displacements and each slab's far face, which DFT holds as they are. r²SCAN+rVV10 in our DFT code (PAW, 480 eV, dipole correction) relaxed up to 6 Å on each side of the interface, and the same atoms of each slab alone, for up to three pairs of endings. The values are those of the pair with the highest work of separation less what its two cuts cost in the potential.", "check_against_measurements": {"summary": "The works were compared with published values for 30 pairs. The 6 pairs of solid elements, whose values rest on estimated surface energies, were 0.27 J/m² off (root mean square), but the 24 of a metal on a carbide, nitride or boride, mostly measured as liquid drops and then raised by 28% (the median by which the solid metals' calculated surface energies exceed their liquids' measured surface tensions), were 1.3 J/m² too high on average, and their differences hardly beat predicting none (1.15 against 1.26 J/m²). The work functions of 41 faces, nearly all of elements, were 0.31 eV off, and 0.11 eV too low on average. Works between other compounds, and the distance, are unchecked. About a fifth of the library was added after this comparison: most of its magnets, ordered alloys and semimetals, every crystal of over 24 atoms, and those with Pr, Nd or a noble gas.", "properties": {"work of separation": {"bar": "missed, with an error in a change of 1.18 J/m², against a bar of 0.45 and 1.44 for predicting no change", "least_change_taken_as_resolved": "1.45 J/m²"}, "contact potential": {"bar": "missed, with an error in a change of 0.41 eV, against a bar of 0.30 and 0.82 for predicting no change", "least_change_taken_as_resolved": "0.45 eV"}}}, "warnings": ["Nothing tests whether the two crystals would react, or whether this interface could be grown. Other faces, endings or oxygen contents can give very different values."], "substrate": {"formula": "PtSn2", "space_group": "Fm-3m", "lattice_lengths_A": [6.455, 6.455, 6.455], "face": "(110)", "cells_in_the_ending": 1, "outer_planes_before_relaxing": "PtSn₂, PtSn₂ at 2.3 Å", "bare_work_function_eV": 4.47}, "film": {"formula": "ScS", "space_group": "Fm-3m", "lattice_lengths_A": [5.205, 5.205, 5.205], "face": "(100)", "cells_in_the_ending": 1, "outer_planes_before_relaxing": "ScS, ScS at 2.6 Å", "bare_work_function_eV": 2.85}, "fit": "9 cells of ScS(100) on 4 of PtSn₂(110), with [01-2] along [1-1-1], in 117.9 Å² and 162 atoms; the film is strained by +1.3% and −4.5% in the plane and +0.6% along its normal", "values": {"work_of_separation_J_per_m2": 1.18, "shortest_distance_across_A": 2.63, "contact_potential_eV": -1.62}, "standard_errors": {}, "definitions": {"work_of_separation_J_per_m2": "The energy to part the interface into two relaxed slabs, with the film still strained.", "shortest_distance_across_A": "The shortest distance between an atom of the substrate and one of the film.", "contact_potential_eV": "The film's work function less the substrate's, on the bare faces that join."}, "search": ["the learned potential PET-MAD, with D3's dispersion, relaxed 32 placings, and has a work of separation of 1.31 J/m² for this one", "PtSn₂ ends, before relaxing and in one cell of its face, in PtSn₂, PtSn₂ at 2.3 Å", "ScS ends, before relaxing and in one cell of its face, in ScS, ScS at 2.6 Å"], "other_endings": [], "bonding": "shortest distance across 2.63 Å (Sc–Pt, the film's atom first); contacts within 1.17 times their covalent radii and 0.7 Å of both atoms' shortest: Sc–Pt 3.4 per nm² at 2.63–2.76 Å, Sc–Sn 6.8 per nm² at 3.03–3.21 Å", "structure": {"cell_A": [[9.129, 6.455, 0.0], [-9.129, 6.455, 0.0], [0.0, 0.0, 38.4]], "symbols": "Pt Sn Sn Pt Sn Sn Pt Sn Sn Pt Sn Sn Pt Sn Sn Pt Sn Sn Pt Sn Sn Pt Sn Sn Pt Sn Sn Pt Sn Sn Pt Sn Sn Pt Sn Sn Pt Sn Sn Pt Sn Sn Pt Sn Sn Pt Sn Sn Pt Sn Sn Pt Sn Sn Pt Sn Sn Pt Sn Sn Pt Sn Sn Pt Sn Sn Pt Sn Sn Pt Sn Sn Sc S Sc S Sc S Sc S Sc S Sc S Sc S Sc S Sc S Sc S Sc S Sc S Sc S Sc S Sc S Sc S Sc S Sc S Sc S Sc S Sc S Sc S Sc S Sc S Sc S Sc S Sc S Sc S Sc S Sc S Sc S Sc S Sc S Sc S Sc S Sc S Sc S Sc S Sc S Sc S Sc S Sc S Sc S Sc S Sc S", "substrate_atoms": 72, "positions_from_the_learned_potential_A": [[-2.29, 9.69, 6.92], [4.56, 4.87, 6.67], [-4.57, 8.04, 6.66], [-4.56, 6.46, 9.1], [-2.28, 8.05, 9.02], [6.85, 4.87, 9.02], [-2.28, 9.68, 11.31], [4.56, 4.84, 11.31], [-4.56, 8.07, 11.31], [-4.56, 6.45, 13.6], [-2.28, 8.07, 13.6], [6.85, 4.84, 13.6], [-2.28, 9.7, 15.86], [4.55, 4.84, 15.88], [-4.55, 8.1, 15.84], [-4.6, 6.4, 17.94], [-2.33, 8.04, 18.22], [-2.33, 11.23, 18.19], [2.28, 3.23, 6.92], [-0.0, 4.87, 6.67], [-0.0, 1.59, 6.66], [-0.0, 0.0, 9.1], [-6.85, 8.05, 9.02], [2.28, 4.87, 9.02], [2.28, 3.23, 11.31], [-0.0, 4.84, 11.31], [0.0, 1.61, 11.31], [0.0, 0.0, 13.6], [-6.85, 8.07, 13.6], [2.28, 4.84, 13.6], [2.28, 3.22, 15.87], [-0.01, 4.79, 15.84], [0.01, 1.6, 15.89], [-0.02, 12.86, 18.13], [-6.85, 8.05, 18.18], [2.27, 4.85, 18.18], [2.28, 9.69, 6.92], [-0.0, 11.32, 6.67], [-0.0, 8.04, 6.66], [-0.0, 6.46, 9.1], [2.28, 8.05, 9.02], [-6.85, 4.87, 9.02], [2.28, 9.68, 11.31], [-0.0, 11.3, 11.31], [-0.0, 8.07, 11.31], [0.0, 6.45, 13.6], [2.28, 8.07, 13.6], [-6.85, 4.84, 13.6], [2.28, 9.68, 15.87], [-0.0, 11.3, 15.9], [-0.0, 8.13, 15.83], [0.03, 6.5, 17.93], [2.29, 8.11, 18.26], [2.27, 11.23, 18.26], [-2.29, 3.23, 6.92], [-4.57, 4.87, 6.67], [4.56, 8.04, 6.66], [4.56, 6.46, 9.1], [6.85, 8.05, 9.02], [-2.28, 4.87, 9.02], [-2.28, 3.23, 11.31], [-4.56, 4.84, 11.31], [4.56, 8.07, 11.31], [4.56, 6.45, 13.6], [6.85, 8.07, 13.6], [-2.28, 4.84, 13.6], [-2.28, 3.2, 15.86], [-4.56, 4.77, 15.83], [4.56, 8.07, 15.89], [4.57, 6.49, 18.11], [-2.24, 1.67, 18.2], [-2.24, 4.86, 18.22], [-2.81, 8.95, 31.41], [-5.35, 8.59, 31.74], [-5.34, 8.59, 29.05], [-2.81, 8.95, 28.95], [-2.81, 8.95, 26.4], [-5.34, 8.59, 26.4], [-5.33, 8.58, 23.81], [-2.8, 8.96, 23.75], [-2.78, 9.0, 21.07], [-5.31, 8.58, 21.21], [-4.84, 6.08, 31.41], [-7.37, 5.72, 31.74], [-7.37, 5.72, 29.05], [-4.84, 6.08, 28.95], [-4.84, 6.08, 26.4], [-7.37, 5.72, 26.4], [-7.37, 5.73, 23.86], [-4.83, 6.08, 23.74], [-4.8, 6.07, 20.57], [-7.31, 5.75, 21.32], [2.26, 9.66, 31.41], [-0.27, 9.31, 31.74], [-0.27, 9.3, 29.05], [2.26, 9.66, 28.95], [2.26, 9.67, 26.4], [-0.27, 9.31, 26.4], [-0.26, 9.31, 23.81], [2.26, 9.67, 23.74], [2.26, 9.67, 21.02], [-0.25, 9.32, 21.15], [3.27, 4.64, 31.41], [0.74, 4.28, 31.74], [0.74, 4.28, 29.05], [3.28, 4.64, 28.95], [3.28, 4.65, 26.4], [0.74, 4.29, 26.4], [0.72, 4.3, 23.82], [3.27, 4.64, 23.73], [3.3, 4.65, 20.97], [0.7, 4.29, 21.21], [1.25, 1.77, 31.41], [-1.29, 1.42, 31.74], [-1.29, 1.41, 29.05], [1.25, 1.77, 28.95], [1.25, 1.78, 26.4], [-1.29, 1.42, 26.4], [-1.29, 1.41, 23.85], [1.25, 1.79, 23.72], [1.21, 1.76, 20.96], [-1.33, 1.37, 21.31], [-0.78, 11.82, 31.41], [5.81, 5.0, 31.74], [5.81, 5.0, 29.05], [-0.78, 11.81, 28.95], [-0.78, 11.82, 26.4], [5.81, 5.01, 26.4], [5.81, 5.02, 23.85], [-0.77, 11.81, 23.73], [-0.68, 11.87, 20.65], [5.84, 5.05, 21.3], [0.23, 6.8, 31.41], [-2.3, 6.44, 31.74], [-2.3, 6.43, 29.05], [0.23, 6.79, 28.95], [0.23, 6.8, 26.4], [-2.3, 6.44, 26.4], [-2.3, 6.44, 23.85], [0.22, 6.8, 23.74], [0.19, 6.79, 20.56], [-2.3, 6.44, 21.29], [-1.8, 3.93, 31.41], [-4.33, 3.57, 31.74], [-4.33, 3.57, 29.05], [-1.8, 3.92, 28.95], [-1.79, 3.93, 26.4], [-4.33, 3.57, 26.4], [-4.34, 3.57, 23.81], [-1.81, 3.92, 23.75], [-1.83, 3.87, 21.07], [-4.35, 3.55, 21.15], [5.3, 7.51, 31.41], [2.77, 7.15, 31.74], [2.77, 7.15, 29.05], [5.3, 7.51, 28.95], [5.31, 7.52, 26.4], [2.77, 7.16, 26.4], [2.76, 7.15, 23.86], [5.29, 7.52, 23.74], [5.2, 7.47, 20.64], [2.7, 7.12, 21.32]], "relaxed_positions_A": [[-2.29, 9.69, 6.92], [4.56, 4.87, 6.67], [-4.57, 8.04, 6.66], [-4.56, 6.46, 9.1], [-2.28, 8.05, 9.02], [6.85, 4.87, 9.02], [-2.28, 9.68, 11.31], [4.56, 4.84, 11.31], [-4.56, 8.07, 11.31], [-4.56, 6.45, 13.6], [-2.28, 8.07, 13.6], [6.85, 4.84, 13.6], [-2.3, 9.67, 15.84], [4.54, 4.87, 15.89], [-4.57, 8.05, 15.88], [-4.6, 6.4, 18.04], [-2.33, 8.05, 18.25], [-2.36, 11.22, 18.18], [2.28, 3.23, 6.92], [-0.0, 4.87, 6.67], [-0.0, 1.59, 6.66], [-0.0, 0.0, 9.1], [-6.85, 8.05, 9.02], [2.28, 4.87, 9.02], [2.28, 3.23, 11.31], [0.0, 4.84, 11.31], [0.0, 1.61, 11.31], [0.0, 0.0, 13.6], [-6.85, 8.07, 13.6], [2.28, 4.84, 13.6], [2.28, 3.23, 15.87], [0.0, 4.85, 15.88], [0.02, 1.58, 15.9], [-0.02, 12.85, 18.12], [-6.88, 8.04, 18.22], [2.31, 4.87, 18.23], [2.28, 9.69, 6.92], [-0.0, 11.32, 6.67], [-0.0, 8.04, 6.66], [-0.0, 6.46, 9.1], [2.28, 8.05, 9.02], [-6.85, 4.87, 9.02], [2.28, 9.68, 11.31], [0.0, 11.3, 11.31], [0.0, 8.07, 11.31], [0.0, 6.45, 13.6], [2.28, 8.07, 13.6], [-6.85, 4.84, 13.6], [2.28, 9.68, 15.85], [-0.01, 11.3, 15.9], [0.0, 8.08, 15.87], [0.03, 6.5, 18.04], [2.3, 8.14, 18.28], [2.25, 11.22, 18.29], [-2.29, 3.23, 6.92], [-4.57, 4.87, 6.67], [4.56, 8.04, 6.66], [4.56, 6.46, 9.1], [6.85, 8.05, 9.02], [-2.28, 4.87, 9.02], [-2.28, 3.23, 11.31], [-4.56, 4.84, 11.31], [4.56, 8.07, 11.31], [4.56, 6.45, 13.6], [6.85, 8.07, 13.6], [-2.28, 4.84, 13.6], [-2.27, 3.23, 15.84], [-4.57, 4.83, 15.87], [4.57, 8.07, 15.9], [4.58, 6.52, 18.1], [-2.21, 1.69, 18.19], [-2.25, 4.86, 18.25], [-2.81, 8.94, 31.46], [-5.35, 8.58, 31.8], [-5.35, 8.58, 29.1], [-2.81, 8.94, 29.0], [-2.81, 8.95, 26.45], [-5.35, 8.59, 26.45], [-5.33, 8.59, 23.83], [-2.8, 8.95, 23.82], [-2.78, 8.98, 21.16], [-5.31, 8.59, 21.24], [-4.84, 6.07, 31.46], [-7.38, 5.72, 31.8], [-7.37, 5.71, 29.1], [-4.84, 6.07, 29.0], [-4.84, 6.08, 26.45], [-7.37, 5.72, 26.45], [-7.37, 5.72, 23.87], [-4.83, 6.07, 23.77], [-4.8, 6.08, 20.65], [-7.32, 5.74, 21.32], [2.26, 9.66, 31.46], [-0.28, 9.3, 31.8], [-0.27, 9.3, 29.1], [2.26, 9.66, 29.0], [2.26, 9.66, 26.45], [-0.27, 9.31, 26.45], [-0.27, 9.31, 23.82], [2.26, 9.66, 23.81], [2.26, 9.67, 21.1], [-0.26, 9.34, 21.17], [3.27, 4.64, 31.46], [0.74, 4.28, 31.8], [0.74, 4.28, 29.1], [3.28, 4.64, 29.0], [3.28, 4.64, 26.45], [0.74, 4.29, 26.45], [0.73, 4.28, 23.83], [3.27, 4.64, 23.8], [3.28, 4.67, 21.11], [0.7, 4.28, 21.24], [1.24, 1.77, 31.46], [-1.29, 1.41, 31.8], [-1.29, 1.41, 29.1], [1.25, 1.77, 29.0], [1.25, 1.78, 26.45], [-1.29, 1.42, 26.45], [-1.29, 1.41, 23.88], [1.25, 1.78, 23.8], [1.23, 1.75, 21.09], [-1.33, 1.37, 21.34], [-0.78, 11.81, 31.46], [5.81, 5.0, 31.8], [5.81, 5.0, 29.1], [-0.78, 11.81, 29.0], [-0.78, 11.82, 26.45], [5.81, 5.0, 26.45], [5.81, 5.01, 23.87], [-0.77, 11.81, 23.8], [-0.67, 11.88, 20.61], [5.85, 5.05, 21.33], [0.23, 6.79, 31.46], [-2.3, 6.43, 31.8], [-2.3, 6.43, 29.1], [0.23, 6.79, 29.0], [0.23, 6.8, 26.45], [-2.3, 6.44, 26.45], [-2.3, 6.44, 23.85], [0.23, 6.8, 23.77], [0.2, 6.8, 20.65], [-2.3, 6.44, 21.29], [-1.8, 3.92, 31.46], [-4.33, 3.56, 31.8], [-4.33, 3.56, 29.1], [-1.8, 3.92, 29.0], [-1.8, 3.93, 26.45], [-4.33, 3.57, 26.45], [-4.34, 3.56, 23.82], [-1.81, 3.92, 23.82], [-1.83, 3.89, 21.16], [-4.35, 3.54, 21.17], [5.3, 7.51, 31.46], [2.77, 7.15, 31.8], [2.77, 7.15, 29.1], [5.3, 7.51, 29.0], [5.3, 7.51, 26.45], [2.77, 7.15, 26.45], [2.76, 7.15, 23.86], [5.29, 7.52, 23.8], [5.19, 7.46, 20.61], [2.72, 7.13, 21.32]], "largest_force_eV_per_A": 0.028}, "run_times": ["structure search with the learned potential PET-MAD and D3 (162 atoms): 156 s on 16 vCPUs (AMD EPYC).", "r²SCAN+rVV10 relaxation of a slab in our DFT code, 3 runs (72 to 162 atoms): 51 to 320 s each on 16 vCPUs (AMD EPYC).", "r²SCAN+rVV10 single point of a slab in our DFT code (162 atoms): 376 s on 60 vCPUs (Intel Xeon).", "r²SCAN+rVV10 single point of a slab in our DFT code, 2 runs (72 to 90 atoms): 137 to 185 s each on 16 vCPUs (AMD EPYC)."]}